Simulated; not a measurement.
{"formula": "C2H2CuN3", "space_group": "P-1", "property": "electric field gradients and quadrupole couplings", "method": {"name": "r²SCAN+rVV10", "program": "dft", "known_error": "In our tests on 74 crystals, 83 quadrupole couplings of various elements lay typically 10% from the measured ones, and within 25% four times in five, though small ones can be far off."}, "notes": ["The gradients are for atoms at rest. Vzz is the tensor's principal value of largest size. A coupling is the size of eQVzz/h, for the isotope's tabulated quadrupole moment Q (Stone, IAEA, INDC(NDS)-0833, 2021). A site's number counts its element's sites in the structure's order.", "Our tests had no ²H, and no ¹⁴N in a molecule. Where water or a CH₃, NH₃ or NH₄ group turns, a measured coupling is an average, and can be far smaller.", "The remaining notes are on the crystal's structure and ground state.", "The gap in r²SCAN+rVV10 is typically 20 to 30% too narrow, by our tests."], "caution": "Some of these results are doubtful; see the notes after them.", "values": {"sites": {"Cu1": {"Vzz_1e21_V_per_m2": 17.4, "asymmetry": 0.01, "Vzz_axis": "at 90° to its shortest bond (to N)", "isotope": "63Cu", "quadrupole_coupling_size_MHz": 92.6, "highest_NQR_line_MHz": 46.3}, "Cu2": {"Vzz_1e21_V_per_m2": 17.8, "asymmetry": 0.06, "Vzz_axis": "at 88° to its shortest bond (to N)", "isotope": "63Cu", "quadrupole_coupling_size_MHz": 94.8, "highest_NQR_line_MHz": 47.4}, "Cu3": {"Vzz_1e21_V_per_m2": 18.1, "asymmetry": 0.02, "Vzz_axis": "at 88° to its shortest bond (to N)", "isotope": "63Cu", "quadrupole_coupling_size_MHz": 96.3, "highest_NQR_line_MHz": 48.1}, "Cu4": {"Vzz_1e21_V_per_m2": 16.9, "asymmetry": 0.05, "Vzz_axis": "at 90° to its shortest bond (to N)", "isotope": "63Cu", "quadrupole_coupling_size_MHz": 90.0, "highest_NQR_line_MHz": 45.0}, "C1": {"Vzz_1e21_V_per_m2": -1.53, "asymmetry": 0.56}, "C2": {"Vzz_1e21_V_per_m2": -1.5, "asymmetry": 0.62}, "C3": {"Vzz_1e21_V_per_m2": -1.58, "asymmetry": 0.6}, "C4": {"Vzz_1e21_V_per_m2": -1.48, "asymmetry": 0.56}, "C5": {"Vzz_1e21_V_per_m2": -1.54, "asymmetry": 0.65}, "C6": {"Vzz_1e21_V_per_m2": -1.54, "asymmetry": 0.67}, "C7": {"Vzz_1e21_V_per_m2": -1.58, "asymmetry": 0.67}, "C8": {"Vzz_1e21_V_per_m2": -1.48, "asymmetry": 0.57}, "N1": {"Vzz_1e21_V_per_m2": 6.59, "asymmetry": 0.81, "isotope": "14N", "quadrupole_coupling_size_MHz": 3.25, "highest_NQR_line_MHz": 3.1}, "N2": {"Vzz_1e21_V_per_m2": 6.36, "asymmetry": 0.85, "isotope": "14N", "quadrupole_coupling_size_MHz": 3.14, "highest_NQR_line_MHz": 3.03}, "N3": {"Vzz_1e21_V_per_m2": 6.52, "asymmetry": 0.88, "isotope": "14N", "quadrupole_coupling_size_MHz": 3.22, "highest_NQR_line_MHz": 3.13}, "N4": {"Vzz_1e21_V_per_m2": -4.51, "asymmetry": 0.55, "isotope": "14N", "quadrupole_coupling_size_MHz": 2.23, "highest_NQR_line_MHz": 1.98}, "N5": {"Vzz_1e21_V_per_m2": 6.49, "asymmetry": 0.84, "isotope": "14N", "quadrupole_coupling_size_MHz": 3.21, "highest_NQR_line_MHz": 3.08}, "N6": {"Vzz_1e21_V_per_m2": -4.59, "asymmetry": 0.52, "isotope": "14N", "quadrupole_coupling_size_MHz": 2.27, "highest_NQR_line_MHz": 2.0}, "N7": {"Vzz_1e21_V_per_m2": -4.4, "asymmetry": 0.58, "isotope": "14N", "quadrupole_coupling_size_MHz": 2.18, "highest_NQR_line_MHz": 1.95}, "N8": {"Vzz_1e21_V_per_m2": -4.58, "asymmetry": 0.52, "isotope": "14N", "quadrupole_coupling_size_MHz": 2.26, "highest_NQR_line_MHz": 1.99}, "N9": {"Vzz_1e21_V_per_m2": 6.5, "asymmetry": 0.85, "isotope": "14N", "quadrupole_coupling_size_MHz": 3.21, "highest_NQR_line_MHz": 3.09}, "N10": {"Vzz_1e21_V_per_m2": 6.66, "asymmetry": 0.83, "isotope": "14N", "quadrupole_coupling_size_MHz": 3.29, "highest_NQR_line_MHz": 3.16}, "N11": {"Vzz_1e21_V_per_m2": 6.46, "asymmetry": 0.85, "isotope": "14N", "quadrupole_coupling_size_MHz": 3.19, "highest_NQR_line_MHz": 3.07}, "N12": {"Vzz_1e21_V_per_m2": 6.38, "asymmetry": 0.82, "isotope": "14N", "quadrupole_coupling_size_MHz": 3.16, "highest_NQR_line_MHz": 3.01}, "H1": {"Vzz_1e21_V_per_m2": 2.95, "asymmetry": 0.09, "isotope": "2H", "quadrupole_coupling_size_MHz": 0.204, "highest_NQR_line_MHz": 0.158}, "H2": {"Vzz_1e21_V_per_m2": 2.96, "asymmetry": 0.09, "isotope": "2H", "quadrupole_coupling_size_MHz": 0.205, "highest_NQR_line_MHz": 0.158}, "H3": {"Vzz_1e21_V_per_m2": 2.92, "asymmetry": 0.09, "isotope": "2H", "quadrupole_coupling_size_MHz": 0.202, "highest_NQR_line_MHz": 0.156}, "H4": {"Vzz_1e21_V_per_m2": 2.98, "asymmetry": 0.1, "isotope": "2H", "quadrupole_coupling_size_MHz": 0.206, "highest_NQR_line_MHz": 0.159}, "H5": {"Vzz_1e21_V_per_m2": 3.01, "asymmetry": 0.1, "isotope": "2H", "quadrupole_coupling_size_MHz": 0.208, "highest_NQR_line_MHz": 0.161}, "H6": {"Vzz_1e21_V_per_m2": 3.0, "asymmetry": 0.09, "isotope": "2H", "quadrupole_coupling_size_MHz": 0.207, "highest_NQR_line_MHz": 0.16}, "H7": {"Vzz_1e21_V_per_m2": 3.0, "asymmetry": 0.09, "isotope": "2H", "quadrupole_coupling_size_MHz": 0.207, "highest_NQR_line_MHz": 0.16}, "H8": {"Vzz_1e21_V_per_m2": 3.0, "asymmetry": 0.1, "isotope": "2H", "quadrupole_coupling_size_MHz": 0.208, "highest_NQR_line_MHz": 0.161}}}, "structure": {"cell": {"a": 7.593, "b": 8.417, "c": 10.453, "alpha": 79.82, "beta": 78.66, "gamma": 81.54}, "sites": [["Cu", "2i", 0.0796, 0.1631, 0.472], ["Cu", "2i", 0.1755, 0.6053, 0.7564], ["Cu", "2i", 0.3604, 0.9185, 0.9714], ["Cu", "2i", 0.4153, 0.3222, 0.2648], ["C", "2i", 0.0556, 0.1429, 0.094], ["C", "2i", 0.1773, 0.6031, 0.3701], ["C", "2i", 0.217, 0.016, 0.23], ["C", "2i", 0.2371, 0.0893, 0.7205], ["C", "2i", 0.2599, 0.4675, 0.0208], ["C", "2i", 0.3068, 0.4517, 0.5151], ["C", "2i", 0.3425, 0.9211, 0.5902], ["C", "2i", 0.4159, 0.3358, 0.876], ["N", "2i", 0.0002, 0.2087, 0.2033], ["N", "2i", 0.1061, 0.1257, 0.2921], ["N", "2i", 0.117, 0.6657, 0.4807], ["N", "2i", 0.1915, 0.0212, 0.1052], ["N", "2i", 0.2029, 0.5664, 0.5756], ["N", "2i", 0.2305, 0.0598, 0.5989], ["N", "2i", 0.2804, 0.4578, 0.8911], ["N", "2i", 0.297, 0.4688, 0.3859], ["N", "2i", 0.3461, 0.9776, 0.7832], ["N", "2i", 0.3732, 0.3605, 0.0821], ["N", "2i", 0.4155, 0.8677, 0.6973], ["N", "2i", 0.4748, 0.2736, 0.9873], ["H", "2i", -0.004, 0.1812, 0.0062], ["H", "2i", 0.135, 0.6552, 0.2774], ["H", "2i", 0.1634, 0.1932, 0.7627], ["H", "2i", 0.1604, 0.5524, 0.07], ["H", "2i", 0.3186, 0.9338, 0.2744], ["H", "2i", 0.3696, 0.8587, 0.5055], ["H", "2i", 0.3909, 0.3552, 0.5642], ["H", "2i", 0.4715, 0.2935, 0.7832]], "relaxed_in": "r²SCAN+rVV10", "starting_structure": "a measured one from the Crystallography Open Database"}, "ground_state": {"method": "r²SCAN+rVV10", "program": "dft", "energy_above_hull_meV_per_atom": 212, "magnetic_order": "none"}, "notes_on_the_results": {"notes": ["By Löwdin's projections, Cu1's d orbitals hold 9.75 electrons, and dxy + dx²−y² − (dxz + dyz)/2 − dz² is +0.01, with z along the axis of Vzz; Cu2's d orbitals hold 9.75 electrons, and dxy + dx²−y² − (dxz + dyz)/2 − dz² is +0.01, with z along the axis of Vzz; Cu3's d orbitals hold 9.75 electrons, and dxy + dx²−y² − (dxz + dyz)/2 − dz² is +0.02, with z along the axis of Vzz. These counts move charge from anions to cations, so they compare only between sites with like neighbours, and to about 0.03 electron. A positive imbalance makes Vzz more positive, but uneven p orbitals, which aren't counted, often outweigh it.", "Where the asymmetry is near 1, Vzz's sign and axis say little.", "The remaining notes are on the crystal's structure and ground state.", "Its volume ends 8% smaller than in the measured structure from which it began. The calculation leaves out thermal and zero-point expansion."]}, "run_times": {"this_property": ["r²SCAN+rVV10 single point with electric field gradients (64 atoms, 72 k-points): 50 s on 16 vCPUs (AMD EPYC).", "r²SCAN+rVV10 single point (64 atoms, 72 k-points): 76 s on 16 vCPUs (AMD EPYC).", "Together these used 34 vCPU-minutes."]}}